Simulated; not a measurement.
{"series": "Al in place of Ti at the grain boundaries of TiSi2 (C54)", "what_changes": "the boundary", "about": "These values are gathered from the members' own records, and the series may have further members that aren't given here. A pair of members is compared in the methods that have both. The methods disagree on it if two put it in opposite orders, each by more than any stated margin, and it's otherwise too close to tell if one is within that margin. Signs are counted likewise. A percentage is null where the mean size is within the margin. Agreement between methods doesn't show that they're right.", "quantities": [{"quantity": "segregation energy, in eV: the guest's lowest form at the boundary less its lowest in the bulk, so negative where it's bound", "methods_and_checks": ["r²SCAN relaxations, from a learned potential's search, with the other methods as single points on those structures, scaled to their own lattices. They're at 0 K, with one guest in a small periodic cell. A guest is kept to its named sort of site, in the bulk too, though it may prefer another. In our tests on 6 cases in conducting compounds, twice the area moved the lowest segregation energy by 0.03 eV on average (3% of the mean size, and at most 0.05 eV), and the change in the work of separation by 0.02 eV on average (2% of the mean size, and at most 0.03 eV). Harder searches on other potentials found a form over 0.05 eV lower, in the bulk or at the boundary, in 1 of 20 random cases, and on the faces in 1 of 20. The wider cells were of NiAl, RuAl and TiN, the searches were in those, ZrN and TaN, and neither had a silicide or an antisite. Too few measurements could be compared to pass or fail our segregation energies in conducting compounds. Against the only one, a loosely measured free energy in NiAl, r²SCAN bound the guest too strongly, by 438% of the measured size."], "members": [{"member": "(011) twin boundary", "r²SCAN": -0.52, "PBEsol": -0.53, "RPBE": -0.49}, {"member": "(101) twin boundary", "r²SCAN": -0.22, "PBEsol": -0.21, "RPBE": -0.22}, {"member": "(131) twin boundary", "r²SCAN": -0.56, "PBEsol": -0.61, "RPBE": -0.59}, {"member": "(113) twin boundary", "r²SCAN": -1.39, "PBEsol": -1.33, "RPBE": -1.26}], "agreement": {"margin": 0.05, "all methods": {"on_each_member's_sign": {"agree": 4, "disagree": 0}, "on_each_pair's_order": {"agree": 5, "disagree": 0, "too_close_to_tell": 1}}, "PBEsol against r²SCAN": {"on_each_member's_sign": {"agree": 4, "disagree": 0}, "on_each_pair's_order": {"agree": 5, "disagree": 0, "too_close_to_tell": 1}, "mean_difference": 0.0025, "mean_absolute_difference_as_percent_of_the_mean_size": 4.8, "mean_absolute_difference_in_changes_between_members_as_percent_of_their_mean_size": 9.9}, "RPBE against r²SCAN": {"on_each_member's_sign": {"agree": 4, "disagree": 0}, "on_each_pair's_order": {"agree": 5, "disagree": 0, "too_close_to_tell": 1}, "mean_difference": 0.0325, "mean_absolute_difference_as_percent_of_the_mean_size": 7.1, "mean_absolute_difference_in_changes_between_members_as_percent_of_their_mean_size": 14.4}}}, {"quantity": "change in the ideal work of separation, in eV for each guest, when the boundary is parted into two free faces, with the guest in its lowest form on or just under either face", "methods_and_checks": ["r²SCAN relaxations, from a learned potential's search, with the other methods as single points on those structures, scaled to their own lattices. They're at 0 K, with one guest in a small periodic cell. A guest is kept to its named sort of site, in the bulk too, though it may prefer another. In our tests on 6 cases in conducting compounds, twice the area moved the lowest segregation energy by 0.03 eV on average (3% of the mean size, and at most 0.05 eV), and the change in the work of separation by 0.02 eV on average (2% of the mean size, and at most 0.03 eV). Harder searches on other potentials found a form over 0.05 eV lower, in the bulk or at the boundary, in 1 of 20 random cases, and on the faces in 1 of 20. The wider cells were of NiAl, RuAl and TiN, the searches were in those, ZrN and TaN, and neither had a silicide or an antisite. Too few measurements could be compared to pass or fail our changes to cohesion in conducting compounds. r²SCAN had the right sign for 0 of 2 guests that mechanical tests find to strengthen NiAl's boundaries, or for 2 of 2 with the guest left where the cut finds it. No other compound was checked."], "members": [{"member": "(011) twin boundary", "note": "Relaxed again without the guest, the host of the lowest form on the faces ends in another form, 0.14 eV below the clean parted cell in r²SCAN. The guest's energies there count from that host. If it takes that form only once the guest has gone, they're too high by as much. Relaxed again without the guest, the host of the form that the cut leaves ends in another form, 0.18 eV below the clean parted cell in r²SCAN. The guest's energies there count from that host. If it takes that form only once the guest has gone, they're too high by as much.", "r²SCAN": -1.95, "PBEsol": -1.94, "RPBE": -1.82}, {"member": "(101) twin boundary", "note": "The host's moves on the faces count from a stored cell, which moves by up to 0.6 Å with no guest. In r²SCAN, on the faces, the cell without the guest is magnetic, which may be an artefact.", "r²SCAN": -1.56, "PBEsol": -1.5, "RPBE": -1.42}, {"member": "(131) twin boundary", "r²SCAN": -1.64, "PBEsol": -1.56, "RPBE": -1.44}, {"member": "(113) twin boundary", "note": "A form that counts on the faces moves three or more of the host's atoms by over 0.6 Å in this narrow cell, so its energy may depend on the coverage. So its faces are metastable, and the value of a guest that disturbs them is unsure by up to about 0.5 eV. ", "r²SCAN": -1.35, "PBEsol": -1.34, "RPBE": -1.26}], "agreement": {"margin": 0.05, "all methods": {"on_each_member's_sign": {"agree": 4, "disagree": 0}, "on_each_pair's_order": {"agree": 5, "disagree": 0, "too_close_to_tell": 1}}, "PBEsol against r²SCAN": {"on_each_member's_sign": {"agree": 4, "disagree": 0}, "on_each_pair's_order": {"agree": 6, "disagree": 0}, "mean_difference": 0.04, "mean_absolute_difference_as_percent_of_the_mean_size": 2.5, "mean_absolute_difference_in_changes_between_members_as_percent_of_their_mean_size": 13.8}, "RPBE against r²SCAN": {"on_each_member's_sign": {"agree": 4, "disagree": 0}, "on_each_pair's_order": {"agree": 5, "disagree": 0, "too_close_to_tell": 1}, "mean_difference": 0.14, "mean_absolute_difference_as_percent_of_the_mean_size": 8.6, "mean_absolute_difference_in_changes_between_members_as_percent_of_their_mean_size": 18.1}}}]}